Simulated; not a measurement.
{"material": "amorphous Be₀.₈Y₀.₂O₁.₁ on GaAs", "family": "amorphous insulators on silicon, germanium and other cubic channels", "design": {"channel": "GaAs", "host": "Be", "guest": "Y", "share": 0.2, "nitrogen": 0}, "what": "one periodic stack of amorphous Be₀.₈Y₀.₂O₁.₁ and GaAs(001), with two interfaces", "formula": "Be64Ga48Y16As40O100", "method": "A stack is periodic, with two abrupt interfaces on GaAs(001), and has no native oxide, interlayer, hydrogen or fixed charge. Both of the channel's faces end in Ga. The insulator has just enough extra anions to take the electrons of the faces' cut bonds. The insulator was melted and quenched between the faces by the learned potential PET-MAD, with every mass set to 25 u, under restraints that keep the channel whole, its back bonds free of anions, the anions apart and the film unpolarised. Then r²SCAN relaxed it for up to about eight steps at one k-point, with the channel's inner planes held, and lined up the two sides by the potentials at their atoms. The insulator's edges are medians over 6 cells of the glass alone, which PET-MAD quenched and r²SCAN relaxed. They are from PBE0 with 1/ε∞ of exact exchange, in one snapshot of PET-MAD's zero-point and 300 K vibrations. The channel's edges are HSE06's at r²SCAN's lattice, with the valence edge raised as spin–orbit coupling raises r²SCAN's. The code is our DFT code, but for the channel's lattice and spin–orbit shift and the glass's ε∞, which are VASP's.", "check_against_measurements": {"summary": "This method failed its check, against internal photoemission from one group on 12 channels and photoemission from seven groups on silicon. Between channels, a change in the insulator's conduction edge over the channel's valence edge was 0.68 eV off (root mean square), where 0.5 was allowed and predicting no change gives 0.70. A change of insulator was 0.69 eV off for electrons, against 0.64, and 0.87 for holes, against 0.92. Without silica, both were about twice as far off as predicting no change. Against internal photoemission, the conduction edges of insulators other than silica lay 0.5 eV too low on silicon, on average, and 0.5 eV too high on germanium. Barriers for holes were 0.7 eV too high on average, and Al₂O₃'s and HfO₂'s on silicon 0.9 to 2.3 eV too high. Nine of the alloy channels weren't compared, SiGe among them. The channel's gap, which the barrier for electrons subtracts, is unchecked, as are the density, the permittivity and the bonds.", "properties": {}}, "caveats": ["The potential feels no long-range field, and it sets where the ions near the interface end up, and so the interface's dipole. Melting eight pairs again in r²SCAN moved their mean barriers by up to 0.7 eV, and the standard errors leave that out.", "A stack has a gap if r²SCAN gives it over 0.3 eV at its one k-point. The others are averaged in, and the mean is unsound if they are the majority.", "By our own rule, a cell is partly crystallised if its cations' strongest Bragg peak is over half a perfect crystal's. Glassy ones have 0.15 to 0.4 of it, and some lie between.", "The hybrid's gaps of these glasses can miss those of real films by about 2 eV either way. Silica's is 9.9 eV against a measured 8.9 (Afanas'ev and Stesmans, 2000)."], "this_stack": {"electron_barrier_ev": 2.728, "hole_barrier_ev": 3.266, "r2scan_gap_at_one_k_point_ev": 1.688}, "mean_of_all_stacks": {"electron_barrier_ev": 2.821, "hole_barrier_ev": 3.172, "percent_with_a_gap": 100.0}, "partly_crystallised": false, "strongest_bragg_peak_of_the_cations": 0.136, "mean_atom_of_the_channel_faces": {"bonds_to_insulator_anions": 1.938, "bonds_to_insulator_cations": 0.188, "bonds_along_the_face": 0.0, "share_with_under_four_bonds": 0.062}, "largest_force_left_ev_angstrom": 0.062, "quench_ps": 14.7, "structure_from_learned_potential": {"lattice_angstrom": [[11.336, 0.0, 0.0], [0.0, 11.336, 0.0], [0.0, 0.0, 30.522]], "sites_fractional": [["Ga", 0.9728, 0.9796, 0.4672], ["Ga", 0.2759, 0.2746, 0.4603], ["Ga", 0.0323, 0.5014, 0.4658], ["Ga", 0.2124, 0.7358, 0.4706], ["Ga", 0.5283, 0.0107, 0.471], ["Ga", 0.7135, 0.2422, 0.4692], ["Ga", 0.4832, 0.4902, 0.4521], ["Ga", 0.7574, 0.756, 0.464], ["As", 0.1357, 0.379, 0.4134], ["As", 0.3839, 0.1202, 0.4216], ["As", 0.1188, 0.8764, 0.4203], ["As", 0.367, 0.6428, 0.419], ["As", 0.6264, 0.3725, 0.4145], ["As", 0.873, 0.1362, 0.4253], ["As", 0.6298, 0.8783, 0.4188], ["As", 0.8809, 0.6174, 0.4223], ["Ga", 0.0021, 0.2518, 0.3727], ["Ga", 0.2539, 0.002, 0.3737], ["Ga", 0.9971, 0.7475, 0.3726], ["Ga", 0.2548, 0.5085, 0.37], ["Ga", 0.4969, 0.2445, 0.371], ["Ga", 0.754, 0.0051, 0.3733], ["Ga", 0.502, 0.7564, 0.372], ["Ga", 0.7563, 0.5014, 0.3718], ["As", 0.125, 0.125, 0.325], ["As", 0.375, 0.375, 0.325], ["As", 0.125, 0.625, 0.325], ["As", 0.375, 0.875, 0.325], ["As", 0.625, 0.125, 0.325], ["As", 0.875, 0.375, 0.325], ["As", 0.625, 0.625, 0.325], ["As", 0.875, 0.875, 0.325], ["Ga", 0.0, 0.0, 0.2786], ["Ga", 0.25, 0.25, 0.2786], ["Ga", 0.0, 0.5, 0.2786], ["Ga", 0.25, 0.75, 0.2786], ["Ga", 0.5, 0.0, 0.2786], ["Ga", 0.75, 0.25, 0.2786], ["Ga", 0.5, 0.5, 0.2786], ["Ga", 0.75, 0.75, 0.2786], ["As", 0.125, 0.375, 0.2321], ["As", 0.375, 0.125, 0.2321], ["As", 0.125, 0.875, 0.2321], ["As", 0.375, 0.625, 0.2321], ["As", 0.625, 0.375, 0.2321], ["As", 0.875, 0.125, 0.2321], ["As", 0.625, 0.875, 0.2321], ["As", 0.875, 0.625, 0.2321], ["Ga", 0.0, 0.25, 0.1857], ["Ga", 0.25, 0.0, 0.1857], ["Ga", 0.0, 0.75, 0.1857], ["Ga", 0.25, 0.5, 0.1857], ["Ga", 0.5, 0.25, 0.1857], ["Ga", 0.75, 0.0, 0.1857], ["Ga", 0.5, 0.75, 0.1857], ["Ga", 0.75, 0.5, 0.1857], ["As", 0.125, 0.125, 0.1393], ["As", 0.375, 0.375, 0.1393], ["As", 0.125, 0.625, 0.1393], ["As", 0.375, 0.875, 0.1393], ["As", 0.625, 0.125, 0.1393], ["As", 0.875, 0.375, 0.1393], ["As", 0.625, 0.625, 0.1393], ["As", 0.875, 0.875, 0.1393], ["Ga", 0.9987, 0.0029, 0.0907], ["Ga", 0.259, 0.2455, 0.0931], ["Ga", 0.0075, 0.4964, 0.0912], ["Ga", 0.2485, 0.7516, 0.0898], ["Ga", 0.4968, 0.0028, 0.0925], ["Ga", 0.7524, 0.2488, 0.0921], ["Ga", 0.497, 0.5043, 0.0906], ["Ga", 0.7572, 0.7457, 0.0934], ["As", 0.1479, 0.3731, 0.046], ["As", 0.3817, 0.1312, 0.0401], ["As", 0.1332, 0.8889, 0.043], ["As", 0.3725, 0.6306, 0.0394], ["As", 0.6324, 0.3796, 0.0473], ["As", 0.8759, 0.1314, 0.0419], ["As", 0.6298, 0.8795, 0.052], ["As", 0.8933, 0.6319, 0.0454], ["Ga", 0.0383, 0.2347, 0.0009], ["Ga", 0.2371, 0.0322, 0.9911], ["Ga", 0.9891, 0.7886, 0.9973], ["Ga", 0.2809, 0.4764, 0.9905], ["Ga", 0.4992, 0.278, 0.9971], ["Ga", 0.7553, 0.9857, 0.0005], ["Ga", 0.5331, 0.7435, 0.0035], ["Ga", 0.7465, 0.5236, 0.0049], ["O", 0.8733, 0.2644, 0.7519], ["O", 0.0202, 0.6429, 0.7489], ["Be", 0.3381, 0.6994, 0.6839], ["O", 0.4927, 0.737, 0.8297], ["Be", 0.5387, 0.0255, 0.6052], ["Be", 0.8246, 0.5808, 0.9155], ["Be", 0.9386, 0.0955, 0.5678], ["O", 0.1431, 0.5984, 0.4955], ["Be", 0.414, 0.3383, 0.8219], ["O", 0.4093, 0.9671, 0.5938], ["O", 0.4541, 0.3972, 0.6903], ["Be", 0.2033, 0.5661, 0.5424], ["O", 0.9623, 0.5334, 0.6016], ["Be", 0.2465, 0.1823, 0.5458], ["O", 0.5743, 0.2493, 0.9442], ["O", 0.0368, 0.169, 0.6967], ["Be", 0.0954, 0.4222, 0.9285], ["Be", 0.9885, 0.1096, 0.827], ["Be", 0.1709, 0.0524, 0.7936], ["Be", 0.3783, 0.7323, 0.8575], ["O", 0.513, 0.7246, 0.5687], ["Y", 0.5163, 0.4093, 0.9046], ["O", 0.7145, 0.3038, 0.5269], ["O", 0.0606, 0.6643, 0.8257], ["Be", 0.5784, 0.9917, 0.8528], ["Be", 0.4139, 0.4374, 0.5272], ["Be", 0.0977, 0.0718, 0.666], ["O", 0.2113, 0.2885, 0.7434], ["O", 0.6225, 0.9286, 0.5778], ["O", 0.9872, 0.4334, 0.8005], ["O", 0.0453, 0.1496, 0.8714], ["Be", 0.7957, 0.2414, 0.8773], ["Be", 0.2647, 0.9832, 0.6022], ["Be", 0.974, 0.7326, 0.7859], ["O", 0.7768, 0.7103, 0.9168], ["O", 0.7654, 0.6124, 0.6382], ["Be", 0.2823, 0.1888, 0.6239], ["Be", 0.8851, 0.3684, 0.9458], ["Y", 0.1577, 0.8074, 0.7334], ["O", 0.3108, 0.4972, 0.5521], ["Be", 0.493, 0.3242, 0.7366], ["Be", 0.0645, 0.226, 0.598], ["O", 0.6873, 0.1592, 0.8784], ["O", 0.4384, 0.4067, 0.7751], ["O", 0.6382, 0.1137, 0.4949], ["O", 0.2084, 0.8155, 0.5233], ["O", 0.8354, 0.0086, 0.725], ["O", 0.1883, 0.6524, 0.6903], ["O", 0.8697, 0.0465, 0.8257], ["O", 0.9913, 0.3157, 0.6287], ["O", 0.8872, 0.5491, 0.8723], ["Be", 0.8049, 0.9916, 0.8673], ["Be", 0.0994, 0.2074, 0.7396], ["O", 0.9719, 0.7108, 0.6626], ["O", 0.3454, 0.4058, 0.8663], ["Y", 0.8617, 0.3812, 0.5728], ["O", 0.2748, 0.9773, 0.9366], ["Be", 0.6836, 0.1568, 0.5459], ["O", 0.8495, 0.3163, 0.841], ["O", 0.0521, 0.3787, 0.8823], ["O", 0.6514, 0.5424, 0.7933], ["O", 0.8068, 0.4784, 0.9497], ["Be", 0.6512, 0.6386, 0.6654], ["Be", 0.618, 0.422, 0.5423], ["O", 0.0127, 0.3684, 0.964], ["Be", 0.9365, 0.4299, 0.852], ["Be", 0.857, 0.155, 0.7212], ["O", 0.5595, 0.0879, 0.8149], ["O", 0.2883, 0.6294, 0.8633], ["O", 0.004, 0.0919, 0.62], ["O", 0.5311, 0.9616, 0.7424], ["Y", 0.9878, 0.8758, 0.6293], ["O", 0.8866, 0.9428, 0.9015], ["O", 0.8009, 0.0838, 0.5641], ["O", 0.0733, 0.1539, 0.788], ["O", 0.1974, 0.5191, 0.7909], ["O", 0.6913, 0.9122, 0.8502], ["O", 0.0119, 0.9693, 0.5328], ["O", 0.4505, 0.9384, 0.5155], ["Y", 0.7927, 0.3951, 0.7059], ["Be", 0.1998, 0.7694, 0.5709], ["O", 0.1743, 0.2376, 0.5046], ["O", 0.8113, 0.2028, 0.6759], ["Be", 0.5178, 0.0824, 0.7677], ["Be", 0.5869, 0.416, 0.7876], ["Be", 0.6412, 0.6793, 0.9364], ["O", 0.4997, 0.9855, 0.895], ["O", 0.5455, 0.5514, 0.6351], ["Be", 0.4989, 0.8745, 0.5602], ["Be", 0.3683, 0.9442, 0.9017], ["O", 0.449, 0.1808, 0.7375], ["Y", 0.5967, 0.2354, 0.656], ["Be", 0.9028, 0.594, 0.646], ["Y", 0.3729, 0.4355, 0.6176], ["Be", 0.4718, 0.2311, 0.5721], ["O", 0.5314, 0.5278, 0.5092], ["Be", 0.9382, 0.6549, 0.8474], ["Be", 0.0123, 0.6445, 0.5817], ["O", 0.6502, 0.5606, 0.7078], ["Be", 0.1501, 0.9375, 0.5441], ["O", 0.6333, 0.6236, 0.9846], ["Be", 0.6375, 0.1405, 0.9269], ["O", 0.702, 0.51, 0.5668], ["Be", 0.0264, 0.6207, 0.6986], ["O", 0.1995, 0.2446, 0.5909], ["Be", 0.515, 0.5258, 0.6931], ["O", 0.0159, 0.792, 0.938], ["Be", 0.741, 0.9872, 0.5904], ["Be", 0.2393, 0.8647, 0.8302], ["O", 0.1482, 0.9628, 0.8302], ["Y", 0.4607, 0.7777, 0.7623], ["O", 0.4113, 0.3971, 0.9693], ["Be", 0.2118, 0.6085, 0.6393], ["Be", 0.0591, 0.5504, 0.7873], ["O", 0.6653, 0.7616, 0.752], ["O", 0.2375, 0.0704, 0.6463], ["O", 0.679, 0.7172, 0.5136], ["Be", 0.4841, 0.68, 0.6198], ["Be", 0.0458, 0.4412, 0.643], ["O", 0.5579, 0.3279, 0.8363], ["Be", 0.6757, 0.5013, 0.6173], ["O", 0.2338, 0.039, 0.5522], ["O", 0.8565, 0.7298, 0.8165], ["O", 0.1522, 0.6458, 0.5826], ["O", 0.5554, 0.7992, 0.9458], ["Be", 0.992, 0.2532, 0.8951], ["O", 0.5605, 0.0386, 0.6577], ["Be", 0.2804, 0.5137, 0.888], ["Be", 0.9453, 0.2035, 0.6569], ["Be", 0.6648, 0.621, 0.7528], ["O", 0.4085, 0.237, 0.6262], ["Y", 0.0806, 0.9733, 0.905], ["O", 0.5945, 0.5811, 0.9003], ["Be", 0.5668, 0.6502, 0.5286], ["Be", 0.5759, 0.9284, 0.9321], ["Y", 0.2865, 0.4702, 0.7299], ["O", 0.0627, 0.9474, 0.6906], ["O", 0.3226, 0.8545, 0.8684], ["O", 0.3838, 0.383, 0.4796], ["Be", 0.8719, 0.828, 0.9307], ["O", 0.2101, 0.4922, 0.9342], ["O", 0.3372, 0.8327, 0.7032], ["O", 0.1685, 0.8776, 0.5982], ["O", 0.2592, 0.7667, 0.7933], ["O", 0.4221, 0.6204, 0.7155], ["O", 0.5883, 0.1563, 0.5853], ["O", 0.8452, 0.8623, 0.9824], ["O", 0.3472, 0.6581, 0.6335], ["O", 0.6595, 0.0239, 0.953], ["O", 0.8693, 0.2558, 0.9193], ["Be", 0.6018, 0.1984, 0.8399], ["O", 0.9799, 0.8623, 0.7629], ["Be", 0.9403, 0.8476, 0.5309], ["O", 0.9865, 0.4056, 0.5108], ["O", 0.1058, 0.1147, 0.9685], ["Y", 0.6716, 0.9062, 0.6877], ["Be", 0.9617, 0.9523, 0.7259], ["Y", 0.1701, 0.3271, 0.8233], ["O", 0.9359, 0.7562, 0.5678], ["Be", 0.0541, 0.2876, 0.5183], ["O", 0.3281, 0.228, 0.8128], ["O", 0.7963, 0.9064, 0.6265], ["Y", 0.67, 0.6814, 0.8465], ["O", 0.9634, 0.4998, 0.6823], ["Be", 0.3147, 0.19, 0.7636], ["Y", 0.7937, 0.9026, 0.7886], ["O", 0.8771, 0.8529, 0.4869], ["O", 0.5912, 0.7596, 0.6513], ["Y", 0.3797, 0.0207, 0.6962], ["Be", 0.8962, 0.3277, 0.7941], ["Be", 0.2078, 0.6423, 0.8212], ["O", 0.1894, 0.4694, 0.6445], ["O", 0.3876, 0.1717, 0.5391], ["O", 0.4984, 0.3687, 0.5626], ["Y", 0.7181, 0.7453, 0.5863], ["O", 0.9857, 0.2182, 0.5531], ["O", 0.2601, 0.0514, 0.7547], ["Be", 0.3761, 0.0331, 0.544], ["O", 0.6314, 0.3353, 0.742], ["O", 0.7156, 0.3795, 0.6365]]}, "structure_after_r2scan": {"lattice_angstrom": [[11.336, 0.0, 0.0], [0.0, 11.336, 0.0], [0.0, 0.0, 30.522]], "sites_fractional": [["Ga", 0.9577, 0.9696, 0.4619], ["Ga", 0.2652, 0.2654, 0.461], ["Ga", 0.0218, 0.4923, 0.466], ["Ga", 0.2011, 0.7283, 0.4717], ["Ga", 0.5159, 0.0036, 0.4714], ["Ga", 0.7015, 0.235, 0.4699], ["Ga", 0.4726, 0.482, 0.4521], ["Ga", 0.7483, 0.7491, 0.464], ["As", 0.1302, 0.3747, 0.4135], ["As", 0.3778, 0.116, 0.4218], ["As", 0.1141, 0.8715, 0.4204], ["As", 0.3609, 0.6398, 0.4204], ["As", 0.6205, 0.3693, 0.415], ["As", 0.8639, 0.1341, 0.4249], ["As", 0.6236, 0.875, 0.4192], ["As", 0.8751, 0.6127, 0.4227], ["Ga", 0.9981, 0.2485, 0.3724], ["Ga", 0.2504, 0.9988, 0.3734], ["Ga", 0.9929, 0.7428, 0.3725], ["Ga", 0.2513, 0.5052, 0.3705], ["Ga", 0.4929, 0.2409, 0.3711], ["Ga", 0.7485, 0.0007, 0.3728], ["Ga", 0.4981, 0.7523, 0.3724], ["Ga", 0.7519, 0.4979, 0.3718], ["As", 0.125, 0.125, 0.325], ["As", 0.375, 0.375, 0.325], ["As", 0.125, 0.625, 0.325], ["As", 0.375, 0.875, 0.325], ["As", 0.625, 0.125, 0.325], ["As", 0.875, 0.375, 0.325], ["As", 0.625, 0.625, 0.325], ["As", 0.875, 0.875, 0.325], ["Ga", 0.0, 0.0, 0.2786], ["Ga", 0.25, 0.25, 0.2786], ["Ga", 0.0, 0.5, 0.2786], ["Ga", 0.25, 0.75, 0.2786], ["Ga", 0.5, 0.0, 0.2786], ["Ga", 0.75, 0.25, 0.2786], ["Ga", 0.5, 0.5, 0.2786], ["Ga", 0.75, 0.75, 0.2786], ["As", 0.125, 0.375, 0.2321], ["As", 0.375, 0.125, 0.2321], ["As", 0.125, 0.875, 0.2321], ["As", 0.375, 0.625, 0.2321], ["As", 0.625, 0.375, 0.2321], ["As", 0.875, 0.125, 0.2321], ["As", 0.625, 0.875, 0.2321], ["As", 0.875, 0.625, 0.2321], ["Ga", 0.0, 0.25, 0.1857], ["Ga", 0.25, 0.0, 0.1857], ["Ga", 0.0, 0.75, 0.1857], ["Ga", 0.25, 0.5, 0.1857], ["Ga", 0.5, 0.25, 0.1857], ["Ga", 0.75, 0.0, 0.1857], ["Ga", 0.5, 0.75, 0.1857], ["Ga", 0.75, 0.5, 0.1857], ["As", 0.125, 0.125, 0.1393], ["As", 0.375, 0.375, 0.1393], ["As", 0.125, 0.625, 0.1393], ["As", 0.375, 0.875, 0.1393], ["As", 0.625, 0.125, 0.1393], ["As", 0.875, 0.375, 0.1393], ["As", 0.625, 0.625, 0.1393], ["As", 0.875, 0.875, 0.1393], ["Ga", 0.9981, 0.0027, 0.0906], ["Ga", 0.2586, 0.2451, 0.0926], ["Ga", 0.0071, 0.4954, 0.0914], ["Ga", 0.2484, 0.7509, 0.0901], ["Ga", 0.496, 0.0031, 0.0925], ["Ga", 0.7521, 0.2479, 0.0923], ["Ga", 0.4956, 0.5042, 0.0908], ["Ga", 0.7564, 0.7458, 0.0933], ["As", 0.1435, 0.3716, 0.0461], ["As", 0.3788, 0.1276, 0.04], ["As", 0.1308, 0.8853, 0.0437], ["As", 0.3684, 0.627, 0.0397], ["As", 0.629, 0.3769, 0.0481], ["As", 0.8716, 0.1274, 0.0417], ["As", 0.6265, 0.8772, 0.0522], ["As", 0.8901, 0.6281, 0.046], ["Ga", 0.0339, 0.2296, 0.0019], ["Ga", 0.2328, 0.0258, 0.9918], ["Ga", 0.9854, 0.7827, 0.9989], ["Ga", 0.2735, 0.4727, 0.9902], ["Ga", 0.4943, 0.2767, 0.9983], ["Ga", 0.751, 0.9799, 0.9999], ["Ga", 0.5291, 0.7397, 0.0045], ["Ga", 0.7425, 0.5195, 0.0058], ["O", 0.856, 0.2541, 0.7521], ["O", 0.0036, 0.6322, 0.7476], ["Be", 0.3221, 0.688, 0.6832], ["O", 0.4774, 0.728, 0.8293], ["Be", 0.5228, 0.0156, 0.605], ["Be", 0.8153, 0.5713, 0.9157], ["Be", 0.9246, 0.0796, 0.5653], ["O", 0.1315, 0.5898, 0.4957], ["Be", 0.4018, 0.3293, 0.8217], ["O", 0.3944, 0.9571, 0.594], ["O", 0.4397, 0.3859, 0.6895], ["Be", 0.1882, 0.5565, 0.5423], ["O", 0.9471, 0.5217, 0.6011], ["Be", 0.2291, 0.1707, 0.5453], ["O", 0.5678, 0.2451, 0.9456], ["O", 0.0238, 0.1601, 0.6971], ["Be", 0.0866, 0.4145, 0.9282], ["Be", 0.9811, 0.0952, 0.8282], ["Be", 0.1578, 0.0446, 0.7932], ["Be", 0.3618, 0.725, 0.8562], ["O", 0.4994, 0.7145, 0.5682], ["Y", 0.506, 0.4007, 0.9043], ["O", 0.6983, 0.2954, 0.5276], ["O", 0.0447, 0.654, 0.8243], ["Be", 0.57, 0.983, 0.8531], ["Be", 0.4007, 0.4293, 0.527], ["Be", 0.0816, 0.0627, 0.6659], ["O", 0.1987, 0.2789, 0.7437], ["O", 0.6072, 0.9183, 0.5785], ["O", 0.9735, 0.4234, 0.7999], ["O", 0.0347, 0.1398, 0.8727], ["Be", 0.7845, 0.2326, 0.8777], ["Be", 0.251, 0.9722, 0.6029], ["Be", 0.957, 0.722, 0.7844], ["O", 0.7712, 0.7018, 0.9184], ["O", 0.751, 0.6023, 0.6383], ["Be", 0.2645, 0.1785, 0.6236], ["Be", 0.8766, 0.3593, 0.9468], ["Y", 0.1407, 0.7964, 0.7315], ["O", 0.2966, 0.488, 0.5517], ["Be", 0.4786, 0.3143, 0.736], ["Be", 0.0466, 0.2133, 0.5976], ["O", 0.6733, 0.1552, 0.8787], ["O", 0.4239, 0.3974, 0.7747], ["O", 0.6274, 0.1052, 0.4951], ["O", 0.1885, 0.8063, 0.5248], ["O", 0.8195, 0.0004, 0.7256], ["O", 0.1753, 0.6392, 0.6901], ["O", 0.8618, 0.0319, 0.8269], ["O", 0.9739, 0.3047, 0.6281], ["O", 0.8739, 0.5388, 0.8718], ["Be", 0.8005, 0.9734, 0.8678], ["Be", 0.0863, 0.198, 0.7396], ["O", 0.9612, 0.7, 0.6608], ["O", 0.3334, 0.3986, 0.866], ["Y", 0.8473, 0.3703, 0.5716], ["O", 0.2683, 0.9681, 0.9375], ["Be", 0.6689, 0.146, 0.5459], ["O", 0.8387, 0.3064, 0.8413], ["O", 0.0416, 0.3708, 0.8821], ["O", 0.6358, 0.5343, 0.7929], ["O", 0.8014, 0.4713, 0.9511], ["Be", 0.6356, 0.6276, 0.6648], ["Be", 0.603, 0.414, 0.5419], ["O", 0.0056, 0.3595, 0.964], ["Be", 0.9249, 0.4204, 0.8515], ["Be", 0.8382, 0.1451, 0.7214], ["O", 0.5515, 0.0772, 0.8144], ["O", 0.2719, 0.6221, 0.8625], ["O", 0.9896, 0.0834, 0.6212], ["O", 0.5146, 0.9509, 0.7424], ["Y", 0.9732, 0.8686, 0.6274], ["O", 0.88, 0.9314, 0.9034], ["O", 0.7847, 0.0745, 0.565], ["O", 0.061, 0.1463, 0.7886], ["O", 0.1832, 0.5108, 0.7897], ["O", 0.6823, 0.9014, 0.8516], ["O", 0.9933, 0.9582, 0.5411], ["O", 0.4363, 0.9286, 0.5154], ["Y", 0.7784, 0.3843, 0.7047], ["Be", 0.1861, 0.7581, 0.5722], ["O", 0.1592, 0.2256, 0.5039], ["O", 0.7961, 0.1923, 0.6759], ["Be", 0.5042, 0.0722, 0.7675], ["Be", 0.5723, 0.408, 0.7859], ["Be", 0.6362, 0.6727, 0.9376], ["O", 0.4907, 0.976, 0.8952], ["O", 0.5315, 0.541, 0.6348], ["Be", 0.4847, 0.8641, 0.5599], ["Be", 0.3593, 0.935, 0.9016], ["O", 0.4355, 0.1711, 0.7377], ["Y", 0.5799, 0.2265, 0.6545], ["Be", 0.8884, 0.5837, 0.6451], ["Y", 0.3558, 0.4232, 0.6168], ["Be", 0.4559, 0.2203, 0.5707], ["O", 0.5191, 0.5179, 0.5098], ["Be", 0.9229, 0.6443, 0.8462], ["Be", 0.9963, 0.6334, 0.5811], ["O", 0.6349, 0.5507, 0.7075], ["Be", 0.1324, 0.927, 0.5463], ["O", 0.6288, 0.6196, 0.9865], ["Be", 0.6298, 0.1362, 0.9276], ["O", 0.6872, 0.5019, 0.5667], ["Be", 0.0112, 0.609, 0.6973], ["O", 0.1821, 0.2336, 0.5904], ["Be", 0.5006, 0.5148, 0.6921], ["O", 0.0126, 0.7841, 0.9398], ["Be", 0.7258, 0.9769, 0.591], ["Be", 0.2243, 0.8583, 0.8294], ["O", 0.1328, 0.9563, 0.8303], ["Y", 0.4453, 0.7662, 0.7613], ["O", 0.4048, 0.3937, 0.9704], ["Be", 0.1961, 0.5966, 0.6384], ["Be", 0.0442, 0.5404, 0.786], ["O", 0.6506, 0.7529, 0.7517], ["O", 0.2218, 0.0605, 0.6465], ["O", 0.667, 0.7095, 0.5131], ["Be", 0.4691, 0.6684, 0.619], ["Be", 0.0291, 0.4301, 0.6415], ["O", 0.5439, 0.3184, 0.836], ["Be", 0.6616, 0.4908, 0.6168], ["O", 0.218, 0.0276, 0.553], ["O", 0.8404, 0.7199, 0.8159], ["O", 0.1366, 0.6347, 0.5832], ["O", 0.551, 0.7928, 0.9465], ["Be", 0.981, 0.2451, 0.8949], ["O", 0.5448, 0.0296, 0.6576], ["Be", 0.2683, 0.5062, 0.8873], ["Be", 0.9308, 0.1918, 0.6568], ["Be", 0.6507, 0.6125, 0.7521], ["O", 0.3909, 0.226, 0.626], ["Y", 0.0745, 0.9645, 0.9064], ["O", 0.5877, 0.5724, 0.9017], ["Be", 0.5545, 0.6415, 0.5277], ["Be", 0.5691, 0.9219, 0.9322], ["Y", 0.2719, 0.4598, 0.7286], ["O", 0.0453, 0.9372, 0.6899], ["O", 0.3083, 0.8482, 0.8678], ["O", 0.3731, 0.375, 0.4795], ["Be", 0.8668, 0.8167, 0.9321], ["O", 0.2013, 0.4849, 0.9341], ["O", 0.3216, 0.8219, 0.7026], ["O", 0.1588, 0.8646, 0.6009], ["O", 0.2425, 0.7593, 0.7927], ["O", 0.4068, 0.6089, 0.7147], ["O", 0.5712, 0.1454, 0.5847], ["O", 0.8406, 0.8542, 0.9842], ["O", 0.3323, 0.6467, 0.6329], ["O", 0.6521, 0.0184, 0.9532], ["O", 0.8585, 0.2478, 0.9197], ["Be", 0.5898, 0.19, 0.8393], ["O", 0.9637, 0.8513, 0.7621], ["Be", 0.9277, 0.839, 0.5314], ["O", 0.9724, 0.3952, 0.5104], ["O", 0.101, 0.1081, 0.9704], ["Y", 0.6549, 0.8956, 0.6871], ["Be", 0.9453, 0.9424, 0.7252], ["Y", 0.1588, 0.3192, 0.8224], ["O", 0.9186, 0.7428, 0.5667], ["Be", 0.0383, 0.2755, 0.517], ["O", 0.3162, 0.2185, 0.8131], ["O", 0.7812, 0.8948, 0.6267], ["Y", 0.655, 0.6722, 0.8463], ["O", 0.9476, 0.4892, 0.6814], ["Be", 0.3028, 0.1809, 0.7636], ["Y", 0.7787, 0.8941, 0.7881], ["O", 0.8689, 0.8481, 0.4865], ["O", 0.5755, 0.7488, 0.6512], ["Y", 0.365, 0.0109, 0.6957], ["Be", 0.8824, 0.3169, 0.7939], ["Be", 0.1915, 0.6338, 0.8201], ["O", 0.173, 0.4577, 0.6437], ["O", 0.3708, 0.1607, 0.5382], ["O", 0.4832, 0.358, 0.5625], ["Y", 0.7042, 0.7344, 0.5859], ["O", 0.9705, 0.2055, 0.5521], ["O", 0.2476, 0.0426, 0.755], ["Be", 0.3598, 0.0221, 0.5437], ["O", 0.6164, 0.327, 0.7418], ["O", 0.7006, 0.3688, 0.6358]]}, "definitions": "The barrier for holes is the channel's valence edge less the insulator's, and that for electrons is the insulator's conduction edge less the channel's. By our own rule, the glass's valence edge passes over one filled level for every 20 anions, which in oxides usually puts it 0.2 to 0.7 eV under the highest, and with nitrogen can put it further. Its conduction edge passes over up to as many empty levels that are spread over fewer than ten atoms.", "run_times": ["r²SCAN and HSE06 on the channel's crystal in our DFT code (8 atoms): 46 s on 16 vCPUs (Intel Xeon).", "melt, quench and vibrations of the glass with PET-MAD, 6 runs (126 atoms): 1,318 to 4,659 s each on 4 vCPUs (AMD EPYC, Intel Xeon).", "r²SCAN relaxation of the glass in our DFT code, 6 runs (126 atoms): 101 to 212 s each on 16 vCPUs (AMD EPYC, Intel Xeon).", "levels of the glass in our DFT code, once with HSE06 and twice with dielectric-dependent PBE0, 6 runs (126 atoms): 163 to 293 s each on 16 vCPUs (AMD EPYC, Intel Xeon).", "melt and quench of the insulator on the channel with PET-MAD, 10 runs (268 atoms): 746 to 2,646 s each on 16 vCPUs (AMD EPYC, Intel Xeon).", "r²SCAN relaxation of the stack in our DFT code, 10 runs (268 atoms): 151 to 415 s each on 16 vCPUs (AMD EPYC, Intel Xeon)."]}